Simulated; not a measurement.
{"formula": "YScAu4Ga2", "space_group": "R-3m", "property": "relaxed structure and formation energy", "method": {"name": "r²SCAN", "program": "our DFT code", "known_error": "On alloys and other crystals with few anions or none in our tests, it missed measured formation enthalpies by 0.05 eV per atom and volumes by 1.5% on average. Its competing phases and elements may have used any of our builds. Put on one zero, their energies agreed within 0.13 meV per atom in nine of ten, but about one magnetic run in fifty ended in another state."}, "notes": ["A learned potential took the relaxation's first steps, and DFT finished it. No distortion of lower symmetry was looked for, except any that an order of spins or orbitals brings, so the crystal may be unstable against one.", "The values with spin–orbit coupling rest on a further run, with no atom moved. All the others leave it out. In our tests on six compounds, our DFT code and VASP differed by 0.01 eV per atom on average in the coupling's effect on the formation energy.", "The hull is built from a list of measured and predicted phases of these elements, in the same method. Most of those were relaxed by a learned potential and then loosely by DFT, which in a few left the potential's cell as it was.", "In our tests the cohesive energies of 22 transition metals missed by 0.4 eV per atom on average, and a compound carries its elements' errors in proportion.", "The states at the Fermi level are averaged over about 0.1 eV.", "A label such as Au1 counts that element's sites, in the structure's order.", "Our list of phases has no other structure of this formula, so none was compared."], "structure": {"cell": {"a": 4.645, "c": 24.135}, "sites": [["Y", "3a", 0, 0, 0], ["Sc", "3b", 0, 0, 0.5], ["Au", "6c", 0, 0, 0.1296], ["Au", "6c", 0, 0, 0.3864], ["Ga", "6c", 0, 0, 0.249]], "relaxed_in": "r²SCAN", "before_relaxation": {"source": "a calculated one from the Alexandria database", "space_group": "R-3m", "cell": {"a": 4.705, "c": 24.141}, "sites": [["Y", "3a", 0, 0, 0], ["Sc", "3b", 0, 0, 0.5], ["Au", "6c", 0, 0, 0.1296], ["Au", "6c", 0, 0, 0.385], ["Ga", "6c", 0, 0, 0.2496]]}}, "values": {"formation_energy_eV_per_atom": -0.66, "energy_above_hull_meV_per_atom": 84, "cohesive_energy_eV_per_atom": 4.1, "band_gap_eV": 0.0, "states_at_fermi_level_per_eV_per_atom": 0.42, "unenhanced_sommerfeld_coefficient_mJ_per_K2_per_mol_of_atoms": 1.0, "density_g_per_cm3": 11.72, "volume_Å3_per_atom": 18.79, "magnetic_order": "none", "formation_energy_with_spin_orbit_eV_per_atom": -0.673, "band_gap_with_spin_orbit_eV": 0.0, "states_at_fermi_level_with_spin_orbit_per_eV_per_atom": 0.44, "dimensions_of_bonding": 3, "is_polar": false, "nearest_neighbours_Å": {"Sc–Au": 2.74, "Au–Ga": 2.79, "Y–Au": 2.97}, "neighbours": {"Y": "8 Au (6 at 2.97 and 2 at 3.13 Å) and 6 Ga at 3.37 Å", "Sc": "8 Au (2 at 2.74 and 6 at 2.83 Å) [cube]", "Au1": "3 Sc at 2.83 Å, 4 Ga (1 at 2.88 and 3 at 2.90 Å), 1 Y at 3.13 Å and 6 Au (3 at 3.22 and 3 at 3.26 Å)", "Au2": "1 Sc at 2.74 Å, 4 Ga (3 at 2.79 and 1 at 3.32 Å), 3 Y at 2.97 Å and 3 Au at 3.26 Å", "Ga": "8 Au (7 at 2.79 to 2.90 and 1 at 3.32 Å), 3 Sc at 3.34 Å and 3 Y at 3.37 Å"}, "lowest_mixture_of_other_formulas": [{"formula": "YAu2Ga2", "space_group": "P4/nmm", "share_of_atoms": 0.625, "formation_energy_eV_per_atom": -0.667, "structure_is_from": "OQMD"}, {"formula": "ScAu2", "space_group": "I4/mmm", "share_of_atoms": 0.375, "formation_energy_eV_per_atom": -0.874, "structure_is_from": "the Materials Project"}], "energy_above_that_mixture_meV_per_atom": 84}, "notes_on_the_results": {"notes": ["The formation energy is relative to hcp Y (ferromagnetic in r²SCAN, unlike the real metal; the moments lower that metal by about 40 meV per Y atom), hcp Sc (ferromagnetic in r²SCAN, unlike the real metal; the moments lower that metal by about 40 meV per Sc atom), fcc Au and α-Ga.", "No lower state came from starting with parallel spins."]}, "run_times": {"relaxation_and_ground_state": ["The learned potential PET-MAD, first guess at the structure, which DFT may not use (8 atoms): 26 s on 4 vCPUs (AMD EPYC).", "Our DFT code, r²SCAN single point, 5 runs (8 atoms): from 9 s (256 k-points, light settings) to 20 s (784 k-points) on 4 vCPUs (AMD EPYC), summing to 63 s.", "Our DFT code, r²SCAN relaxation (8 atoms, 256 k-points, 7 steps): 27 s on 4 vCPUs (AMD EPYC).", "Our DFT code, r²SCAN relaxation (8 atoms, 784 k-points, 8 steps): 19 s on 16 vCPUs (AMD EPYC).", "Our DFT code, r²SCAN single point with band energies (8 atoms, 338 k-points, bands at 154 k-points): 12 s on 16 vCPUs (AMD EPYC).", "Our DFT code, r²SCAN single point with density of states (8 atoms, 196 k-points, 1,568-point k-mesh for the density of states): 21 s on 4 vCPUs (AMD EPYC).", "Our DFT code, r²SCAN+SOC single point with density of states (8 atoms, 196 k-points, 1,568-point k-mesh for the density of states): 29 s on 16 vCPUs (AMD EPYC).", "Together these used 25 vCPU-minutes."]}}